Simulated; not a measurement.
{"formula": "Sn2(PO4)2(SO4)", "space_group": "Cc", "property": "phonon spectrum", "method": {"name": "harmonic phonons by finite displacements in r²SCAN", "program": "Our DFT code for the forces and phonopy 4.13 for the interpolation, with our own scripts for the force constants and sums", "known_error": "In our tests of r²SCAN, 11 of 136 crystals with a measured structure had an imaginary mode, and in 7 crystals whose lowest mode was at 20i to 73i cm⁻¹, VASP's lay within 9 cm⁻¹ of it."}, "notes": ["The force constants are from frozen waves at 6 distinct wavevectors, on a superlattice that is at least 17 Å across.", "The LO–TO splitting is from Born charges and ε∞ found by perturbation theory in our DFT code with r²SCAN.", "The optical frequencies at Γ are without the shift of the longitudinal modes.", "The zone's boundary is listed only where a wave doubles the cell.", "The dispersion's lines are in the reciprocal axes of the conventional cell, and run from Γ up to the wave that doubles the primitive cell. A point with * is interpolated, which is least sure for the lowest branches, and can make a real mode imaginary. At ζ = 0 the longitudinal modes have their shift for that direction. A mode with * that lies below the lowest calculated one may be the interpolation's own error. Only the lowest and the highest modes are listed, and … stands for the rest.", "A negative frequency is an imaginary one.", "Wavevectors q are in the reciprocal axes of the conventional cell.", "The values leave out spin–orbit coupling.", "The remaining notes are on the crystal's structure and ground state.", "The gap in r²SCAN is typically 20 to 30% too narrow, by our tests."], "caution": "Some of these results are doubtful; see the notes after them.", "structure": {"cell": {"a": 14.86, "b": 8.634, "c": 8.947, "beta": 124.51}, "sites": [["Sn", "4a", 0, 0.241, 0], ["Sn", "4a", 0.2233, 0.2502, 0.6277], ["P", "4a", 0.1124, 0.0288, 0.814], ["P", "4a", 0.2564, 0.4072, 0.3255], ["S", "4a", 0.4624, 0.0892, 0.7977], ["O", "4a", 0.0638, 0.1364, 0.8843], ["O", "4a", 0.0187, 0.073, 0.1674], ["O", "4a", 0.0682, 0.347, 0.4408], ["O", "4a", 0.145, 0.344, 0.1747], ["O", "4a", 0.2026, 0.073, 0.4658], ["O", "4a", 0.1619, 0.1215, 0.7336], ["O", "4a", 0.279, 0.3818, 0.5137], ["O", "4a", 0.2587, 0.4166, 0.8063], ["O", "4a", 0.3455, 0.3271, 0.3159], ["O", "4a", 0.3793, 0.1628, 0.8155], ["O", "4a", 0.4602, 0.0797, 0.3162], ["O", "4a", 0.4387, 0.1157, 0.6158]], "relaxed_in": "r²SCAN", "starting_structure": "a calculated one from the Materials Project"}, "values": {"has_imaginary_modes": true, "most_imaginary_frequency_cm-1": -46, "most_imaginary_at": "Γ", "highest_frequency_cm-1": 1286, "optical_frequencies_at_gamma_cm-1": [-46, 72, 77, 84, 102, 108, 112, 113, 119, 124, 129, 133, 136, 141, 143, 153, 156, 158, 164, 171, 173, 178, 179, 187, 192, 195, 216, 220, 229, 232, 239, 246, 249, 264, 266, 272, 276, 285, 294, 310, 320, 328, 346, 356, 361, 369, 381, 424, 434, 437, 440, 440, 445, 458, 461, 466, 468, 536, 550, 551, 554, 565, 568, 572, 574, 584, 589, 598, 601, 619, 632, 647, 661, 672, 682, 1010, 1016, 1028, 1044, 1048, 1057, 1061, 1066, 1069, 1070, 1075, 1076, 1090, 1091, 1110, 1121, 1125, 1139, 1141, 1162, 1170, 1244, 1250, 1256], "highest_longitudinal_frequency_at_gamma_cm-1": 1286, "frequencies_at_zone_boundary_cm-1": {"q = (1/2, 1/2, 0)": [-37, 17, 63, 71, 80, 87, 89, 93, 99, 106, 114, 120, 125, 127, 133, 137, 141, 149, 152, 156, 159, 168, 177, 178, 182, 186, 192, 195, 199, 205, 206, 215, 220, 226, 230, 238, 268, 275, 279, 296, 299, 307, 314, 328, 332, 352, 356, 359, 368, 382, 426, 435, 438, 439, 444, 445, 459, 463, 463, 469, 546, 553, 557, 558, 561, 566, 567, 570, 582, 584, 599, 600, 630, 634, 645, 659, 673, 680, 1018, 1022, 1029, 1040, 1048, 1059, 1064, 1066, 1072, 1075, 1076, 1083, 1091, 1098, 1113, 1122, 1130, 1136, 1154, 1165, 1232, 1241, 1256, 1270], "q = (0, 0, 1/2)": [-18, -18, 68, 68, 84, 84, 92, 92, 102, 102, 107, 107, 123, 123, 137, 137, 145, 145, 152, 152, 174, 174, 176, 176, 190, 190, 197, 197, 205, 205, 211, 211, 218, 218, 232, 232, 266, 266, 284, 284, 301, 301, 319, 319, 344, 344, 367, 367, 372, 372, 430, 430, 438, 438, 445, 445, 462, 462, 464, 464, 551, 551, 558, 558, 562, 562, 568, 568, 582, 582, 600, 600, 633, 633, 653, 653, 678, 678, 1019, 1019, 1032, 1032, 1054, 1054, 1065, 1065, 1073, 1073, 1075, 1075, 1095, 1095, 1126, 1126, 1133, 1133, 1155, 1155, 1238, 1238, 1261, 1261], "q = (1, 0, 0)": [3, 46, 58, 68, 72, 78, 86, 87, 89, 103, 106, 110, 112, 115, 129, 135, 141, 143, 150, 154, 159, 163, 171, 175, 181, 192, 194, 195, 197, 205, 219, 225, 238, 242, 250, 264, 273, 274, 275, 287, 298, 301, 302, 318, 329, 353, 355, 358, 367, 383, 425, 436, 438, 440, 441, 443, 461, 462, 464, 466, 537, 550, 551, 560, 564, 571, 571, 574, 584, 586, 598, 602, 633, 634, 648, 652, 676, 678, 1011, 1023, 1031, 1044, 1048, 1059, 1061, 1064, 1072, 1078, 1079, 1085, 1087, 1093, 1119, 1128, 1135, 1136, 1154, 1165, 1205, 1239, 1256, 1285], "q = (1, 0, 1/2)": [22, 22, 56, 56, 76, 76, 92, 92, 98, 98, 115, 115, 134, 134, 140, 140, 150, 150, 160, 160, 164, 164, 171, 171, 182, 182, 196, 196, 202, 202, 207, 207, 221, 221, 232, 232, 275, 275, 286, 286, 304, 304, 317, 317, 346, 346, 361, 361, 370, 370, 431, 431, 438, 438, 446, 446, 460, 460, 467, 467, 550, 550, 558, 558, 561, 561, 567, 567, 585, 585, 600, 600, 632, 632, 653, 653, 677, 677, 1023, 1023, 1033, 1033, 1056, 1056, 1064, 1064, 1067, 1067, 1081, 1081, 1094, 1094, 1121, 1121, 1128, 1128, 1164, 1164, 1235, 1235, 1265, 1265], "q = (1/2, 1/2, 1/2)": [32, 38, 53, 64, 70, 78, 83, 93, 95, 100, 103, 111, 118, 124, 127, 138, 142, 144, 150, 154, 159, 166, 170, 173, 180, 185, 188, 193, 201, 212, 219, 229, 239, 242, 252, 257, 261, 270, 274, 286, 290, 311, 313, 320, 334, 339, 362, 365, 368, 371, 429, 430, 435, 442, 443, 446, 460, 463, 465, 467, 544, 547, 551, 562, 565, 568, 570, 574, 582, 585, 597, 602, 626, 633, 650, 656, 676, 679, 1017, 1022, 1035, 1042, 1053, 1060, 1061, 1066, 1067, 1071, 1077, 1087, 1089, 1097, 1117, 1121, 1136, 1137, 1147, 1164, 1238, 1248, 1253, 1260]}, "dispersion_cm-1": {"(ζ, 0, 0)": {"ζ = 0": [-46, 0, 0, 0, 72, 77, 84, 102, 108, 112, 113, 119, 124, 129, 134, 136, 141, "…", 1162, 1202, 1250, 1256, 1286], "ζ = 1/2*": [-31, 34, 51, 65, 74, 76, 87, 88, 101, 106, 113, 113, 118, 120, 123, "…", 1163, 1204, 1245, 1257, 1285], "ζ = 1": [3, 46, 58, 68, 72, 78, 86, 87, 89, 103, 106, 110, 112, 115, 129, "…", 1165, 1205, 1239, 1256, 1285]}, "(0, ζ, 0)": {"ζ = 0": [-46, 0, 0, 0, 72, 77, 84, 102, 108, 112, 113, 119, 124, 129, 133, 137, 143, "…", 1170, 1241, 1244, 1256, 1258], "ζ = 1/2*": [-31, 34, 47, 67, 74, 77, 91, 100, 102, 109, 111, 118, 121, 128, 130, "…", 1167, 1233, 1241, 1254, 1270], "ζ = 1": [3, 46, 58, 68, 72, 78, 86, 87, 89, 103, 106, 110, 112, 115, 129, "…", 1165, 1205, 1239, 1256, 1285]}, "(0, 0, ζ)": {"ζ = 0": [-46, 0, 0, 0, 72, 77, 84, 102, 109, 112, 114, 119, 124, 129, 133, 136, 141, "…", 1162, 1217, 1250, 1256, 1266], "ζ = 1/8*": [-47, 19, 26, 29, 72, 74, 84, 94, 105, 118, 119, 121, 125, 127, 133, "…", 1161, 1219, 1250, 1256, 1266], "ζ = 1/4*": [-44, 33, 50, 54, 62, 76, 85, 88, 103, 117, 119, 122, 127, 127, 128, "…", 1160, 1224, 1248, 1257, 1264], "ζ = 1/2": [-18, -18, 68, 68, 84, 84, 92, 92, 102, 102, 107, 107, 123, 123, 137, 137, 145, 145, 152, 152, 174, 174, 176, 176, 190, 190, 197, 197, 205, 205, "…", 1126, 1126, 1133, 1133, 1155, 1155, 1238, 1238, 1261, 1261]}}, "density_of_states": {"bin_width_cm-1": 100, "percent_of_modes": [8, 19, 12, 9, 10, 11, 7, 0, 0, 0, 14, 6, 4], "percent_imaginary": 0.6}, "mean_frequency_cm-1": null, "zero_point_energy_meV_per_atom": null, "vibrational_entropy_J_per_K_mol_atoms": null, "isochoric_heat_capacity_J_per_K_mol_atoms": null}, "ground_state": {"method": "r²SCAN", "program": "our DFT code", "energy_above_hull_meV_per_atom": 0, "magnetic_order": "none"}, "notes_on_the_results": {"notes": ["There are imaginary modes at 3 of the 6 wavevectors that were calculated. The lowest calculated mode is 46i cm⁻¹ at Γ. It has 96% of its kinetic energy on O. O moves furthest. So the crystal would distort at 0 K, unless zero-point motion prevents it. Heat can make such a structure stable, which harmonic phonons can't show.", "The sums over the modes don't count as values, since they need every mode to be real. With every imaginary mode, which is 0.6% of all, taken as a real one of the same size, the sums over the zone give a mean frequency of 506 cm⁻¹, a zero-point energy of 94.2 meV per atom, and at 298 K an entropy of 17.6 and a heat capacity of 16.0 J/(K·mol of atoms). The lowest gap in the spectrum runs from 384 to 424 cm⁻¹.", "The remaining notes are on the crystal's structure and ground state.", "The crystal's relaxation moved far from the starting structure."]}, "run_times": {"this_property": ["Our DFT code, r²SCAN single point, 460 runs: from 13 s (34 atoms, 32 k-points) to 92 s (68 atoms, 16 k-points) on 16 vCPUs (Intel Xeon), summing to 4.6 h.", "Our DFT code, r²SCAN DFPT permittivity and Born charges with their ground state (34 atoms, 24 k-points, further k-points of its own for the field's response): 2.2 min on 4 vCPUs (Intel Xeon Platinum 8488C).", "phonopy, phonon spectrum and thermal properties from given force constants (34 atoms): 18 s on 4 vCPUs (AMD EPYC).", "phonopy, phonon density of states from given force constants (34 atoms): 8 s on 4 vCPUs (AMD EPYC).", "phonopy, phonon dispersion from given force constants (34 atoms): 2 s on 4 vCPUs (AMD EPYC).", "Together these used 73 vCPU-hours."]}}